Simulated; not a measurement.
{"formula": "Ce3Ni2Si4", "space_group": "C2/m", "property": "magnetic ground state among collinear orders", "method": {"name": "r²SCAN", "program": "dft", "known_error": "On compounds of Ce, Yb and the actinides in our tests, it told rightly whether a magnet has a net moment or is an antiferromagnet in 29 of 41, and gave moments to 30 of 43 that have no magnetic order. Its competing phases and elements may have used any of our builds. Put on one zero, their energies agreed within 0.13 meV per atom in nine of ten, but about one magnetic run in fifty ended in another state."}, "notes": ["The moments are spins alone, and a site's is that within a sphere whose radius is about 0.4 of its atom's shortest bond.", "A label such as Ce1 counts that element's sites, in the structure's order.", "r²SCAN leaves the 4f electron of trivalent Ce at the Fermi level, which can make an insulator a metal. A partly filled 4f shell has several states in r²SCAN, and a calculation can end in one that is up to 0.1 eV per atom above the lowest.", "r²SCAN can give a metal moments that are too large, or that the real one lacks, and can choose the wrong order.", "The moment on Ce is the spin alone, without the orbital moment, which opposes the spin and is usually larger."], "caution": "Some of these results are doubtful; see the notes after them.", "structure": {"cell": {"a": 10.919, "b": 4.055, "c": 8.095, "beta": 99.12}, "sites": [["Ce", "2a", 0, 0, 0], ["Ce", "4i", 0.3363, 0, 0.3377], ["Ni", "4i", 0.3919, 0, 0.7213], ["Si", "4i", 0.0571, 0, 0.3825], ["Si", "4i", 0.2805, 0, 0.9341]], "relaxed_in": "r²SCAN", "starting_structure": "a calculated one from the Alexandria database"}, "values": {"magnetic_order": "antiferromagnetic", "kind_of_order_is_decided_in_this_method": true, "net_moment_μB_per_formula_unit": 0.0, "site_moments_μB": {"Ce1": [0.77, -0.77], "Ce2": [0.75, -0.75]}, "list_of_orders": [{"order": "the ground state's order (spins opposed in half of the Ce2–Ce2 pairs at 4.01 Å, half of the Ce1–Ce2 pairs at 4.04 Å, all of the Ce2–Ce2 pairs at 4.05 Å, none at 4.10 Å and none of the Ce1–Ce2 pairs at 4.22 Å)", "energy_meV_per_magnetic_atom": -5.7}, {"order": "spins opposed in half of the Ce2–Ce2 pairs at 4.01 Å, half of the Ce1–Ce2 pairs at 4.04 Å, all of the Ce2–Ce2 pairs at 4.05 Å, all at 4.10 Å and none of the Ce1–Ce2 pairs at 4.22 Å", "energy_meV_per_magnetic_atom": -3.7}, {"order": "spins opposed in all of the Ce2–Ce2 pairs at 4.01 Å, none of the Ce1–Ce2 pairs at 4.04 Å, none of the Ce2–Ce2 pairs at 4.05 Å, all at 4.10 Å and none of the Ce1–Ce2 pairs at 4.22 Å", "energy_meV_per_magnetic_atom": -3.6}, {"order": "parallel spins", "energy_meV_per_magnetic_atom": 0}]}, "ground_state": {"method": "r²SCAN", "program": "dft", "energy_above_hull_meV_per_atom": 4}, "notes_on_the_results": {"notes": ["By their coarse meshes of k-points, the list's energies can be several meV off.", "Spins are opposed in half of the Ce2–Ce2 pairs at 4.02 Å and in half of the Ce1–Ce2 pairs at 4.04 Å. The spins form alternating (1 1 −1) layers, 3.5 Å apart.", "This is the lowest state found from 14 collinear starts. The list's distances and energies, per Ce, are from rougher runs with fewer k-points, on the structure relaxed from parallel spins. With the two compared states relaxed and with the full k-points, this state lies 6.0 meV per Ce below parallel spins. The list leaves out further states, from −0.2 up."]}}